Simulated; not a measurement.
{"material": "amorphous SiO₂/largely crystalline HfO₂ with an oxide layer of 50% Ge and 50% Sr", "family": "dipole layers between amorphous silica and largely crystalline hafnia", "design": {"dopant": "Ge", "codopant": "Sr", "share": 50}, "added_cations_1e14_per_cm2": {"Ge": 3.63, "Sr": 3.63}, "method": "Learned potentials made this structure. NEP89 quenched the two films, and PET-MAD relaxed them, and then, with every mass set to 25 u, melted the middle of the stack at 5000 K, held it at 3200 K for 4.5 ps, cooled it to 1400 K in 9 ps and then to 100 K, and relaxed it. r²SCAN at 500 eV (PAW, Γ point, dipole correction) then relaxed it for up to 12 steps, towards 0.12 eV/Å. Atoms tagged 0 stayed where the potentials put them, and those tagged 2 moved as one body. The undoped stacks' and crystalline oxides' values were calculated beforehand in the DFT code, with the same PAW files. A threshold shift is the vacuum step of a blank, which is the same stack with a layer of HfO₂, less this stack's.", "check_against_measurements": "This method missed its check: for six elements, differences between mean shifts were 0.32 V off, where 0.25 was allowed and predicting no change gives 0.44. That supports a large change's direction, and not its size. The other quantities are unchecked. No measured shift was compared for Ge. Measured with Sr alone, in other stacks: the most negative of five caps of unknown dose (Kirsch et al., Applied Physics Letters, 2008), whose shifts were 0.25 to 0.6 V in size (Sivasubramani et al., VLSI Symposium 2007).", "limits": "There is no silicon channel, gate metal or fixed charge, and the layer was put at the interface by hand. The potentials have no explicit long-range electrostatics. PET-MAD's energies favour large dipoles more than r²SCAN's do, so it probably exaggerates differences between layers. The slab's free faces can set its gap. The melt's height is fixed by an assumed volume for each oxide, which the added thickness mostly repeats.", "note": "This is one small glass. Its step scatters from glass to glass by 0.6 to 1.2 V, depending on the layer, so only the mean of many is a prediction. A state's shares are as the DFT code divides it among the atoms, and another division would give other shares.", "zero_of_the_shifts": "The blank only adds HfO₂ to HfO₂, which should shift nothing, yet its vacuum step lies 0.26 ± 0.05 V from that of the stack with no layer, for an unknown cause. So the zero of these shifts is unsure by about that much, and those from the blank were mostly more negative than the measured ones.", "threshold_shift_of_all_cells_V": {"mean": -0.64, "standard_error": 0.074, "cells": 128, "mean_from_the_stack_with_no_layer": -0.375}, "r2SCAN": {"vacuum_step_hafnia_less_silica_eV": 0.232, "slab_gap_eV": 3.442, "highest_filled_state_shares": {"Si": 0.0, "O": 0.95, "Hf": 0.05, "Sr": 0.0, "Ge": 0.0}, "lowest_empty_state_shares": {"Si": 0.14, "O": 0.67, "Hf": 0.02, "Sr": 0.05, "Ge": 0.13}, "threshold_shift_V": -2.084, "largest_force_left_eV_per_angstrom": 0.197, "dopants": {"Ge": {"effective_coordination_number": 3.93, "oxygen_bond_angstrom": 1.756, "share_of_its_oxygens_on_Si": 0.2, "share_of_its_oxygens_on_Hf": 0.67}, "Sr": {"effective_coordination_number": 5.2, "oxygen_bond_angstrom": 2.528, "share_of_its_oxygens_on_Si": 0.37, "share_of_its_oxygens_on_Hf": 0.63}}, "Si_O_Si_bridges": 44, "oxygens_on_one_Si": 7, "O_O_bonds": 0}, "structure_from_the_learned_potentials": {"cell_angstrom": [10.5, 10.5, 29.0], "elements": "Si Si Si O O O O O Si O O O O O O O O O Si O Si O O O Si O O O O O Si O Si O O Si Si O Si Si Si O O O Si O O O Si O O Si O Si Si O O O O O O O O Si O O O Si Si O Si Si Hf O O Hf Hf O Hf O O O O O O Hf O Hf O Hf Hf O O Hf Hf O O O O Hf O O Hf O O O O Hf Hf Hf O Hf O O O O O Hf O O O O O Hf O Hf Hf O Hf O O O Hf O Hf O O O O O Hf O O O Sr Ge O O O O O O O Sr Sr Ge O O O Ge Ge O Sr O", "tags": "10100011001001011011010010101011010110001111011001101101000110010101100012212221222112122222121212221112112111221111212111212122111122222121112111111111111111111111", "positions_angstrom": [[4.302, 8.281, 12.085], [5.356, 6.507, 5.82], [5.592, 1.502, 9.127], [4.18, 5.397, 5.659], [1.628, 4.806, 5.587], [1.114, 8.47, 7.754], [4.991, 2.123, 10.511], [5.087, 4.036, 12.334], [8.049, 5.33, 6.031], [6.78, 2.412, 8.484], [1.277, 2.356, 12.722], [6.089, 2.103, 5.968], [2.906, 4.525, 7.883], [3.811, 1.724, 12.925], [0.042, 10.028, 5.955], [8.646, 5.867, 12.175], [3.866, 8.731, 13.524], [6.75, 5.894, 5.226], [2.923, 5.587, 9.112], [5.605, 9.252, 11.788], [1.043, 8.726, 6.161], [5.778, 8.032, 9.58], [2.514, 9.02, 5.602], [9.442, 9.755, 8.288], [1.133, 1.489, 9.275], [4.476, 9.098, 7.506], [3.255, 8.585, 10.845], [7.927, 3.803, 6.54], [2.054, 0.005, 12.032], [8.487, 1.21, 6.737], [8.931, 4.694, 11.192], [2.223, 0.291, 9.44], [0.017, 8.71, 8.911], [4.67, 6.678, 12.111], [3.513, 2.834, 5.946], [2.31, 1.126, 13.16], [0.813, 2.747, 11.243], [0.571, 7.324, 5.501], [4.574, 1.642, 6.319], [4.758, 7.742, 8.34], [5.015, 2.42, 12.102], [10.466, 1.564, 10.493], [6.233, 0.083, 9.53], [6.298, 1.776, 12.876], [0.358, 5.767, 5.94], [1.85, 2.844, 9.952], [0.676, 9.031, 10.337], [5.62, 6.753, 7.402], [9.351, 6.058, 8.466], [1.633, 5.881, 10.111], [8.93, 4.954, 9.595], [4.083, 9.208, 5.925], [4.138, 5.088, 10.08], [1.301, 5.598, 11.704], [9.804, 0.37, 7.159], [9.649, 7.402, 9.253], [4.896, 7.964, 5.2], [0.142, 5.61, 7.561], [4.504, 1.344, 7.924], [8.029, 9.22, 10.865], [2.666, 4.902, 12.244], [0.369, 1.413, 7.864], [4.37, 0.25, 5.501], [4.168, 5.203, 11.686], [9.456, 5.36, 5.205], [0.679, 6.544, 12.775], [3.315, 7.041, 8.506], [2.096, 9.704, 10.666], [6.473, 9.257, 10.399], [8.207, 6.273, 7.352], [3.06, 4.377, 6.26], [7.349, 2.369, 6.948], [4.746, 8.474, 17.624], [9.903, 5.245, 23.743], [6.406, 8.052, 23.799], [7.998, 10.194, 19.546], [1.156, 9.203, 23.368], [9.905, 10.495, 23.744], [8.154, 3.952, 23.372], [6.124, 4.173, 19.265], [1.155, 7.733, 21.977], [1.153, 5.208, 21.785], [2.904, 5.245, 23.739], [2.259, 3.578, 16.585], [2.776, 6.133, 15.395], [2.905, 1.369, 22.269], [1.359, 0.929, 17.81], [8.157, 9.202, 23.372], [6.402, 2.802, 23.8], [6.404, 1.366, 22.274], [1.154, 3.953, 23.367], [8.152, 2.481, 21.986], [8.483, 3.347, 19.179], [2.906, 6.619, 22.269], [8.024, 5.278, 19.592], [4.663, 10.458, 21.786], [3.346, 9.46, 19.109], [2.906, 8.055, 23.794], [4.66, 5.209, 21.787], [4.655, 3.953, 23.37], [1.001, 5.914, 17.707], [2.875, 6.505, 20.182], [9.944, 2.103, 18.58], [8.155, 7.732, 21.983], [1.918, 0.572, 14.568], [8.546, 5.682, 17.65], [8.154, 5.206, 21.789], [9.834, 7.38, 17.686], [9.273, 6.906, 13.962], [2.724, 2.56, 18.277], [4.657, 7.733, 21.981], [9.902, 1.367, 22.272], [3.053, 9.245, 16.646], [0.906, 3.335, 19.176], [8.581, 8.519, 18.729], [6.485, 6.514, 20.172], [8.154, 10.456, 21.79], [6.659, 2.528, 18.246], [6.404, 5.243, 23.746], [8.084, 0.987, 17.966], [4.713, 6.538, 17.907], [10.189, 8.827, 13.134], [1.153, 10.458, 21.785], [8.645, 4.312, 15.96], [9.908, 8.054, 23.795], [4.635, 0.401, 19.74], [4.658, 9.203, 23.37], [1.152, 2.482, 21.978], [1.348, 5.278, 19.629], [4.695, 1.748, 18.078], [6.481, 1.25, 20.134], [9.934, 6.134, 19.976], [6.406, 6.616, 22.273], [4.655, 2.483, 21.98], [9.904, 6.618, 22.271], [6.405, 10.493, 23.748], [2.906, 10.495, 23.738], [5.695, 8.296, 15.989], [2.903, 2.805, 23.793], [8.687, 0.627, 12.993], [4.689, 5.572, 19.647], [9.796, 2.786, 16.708], [9.905, 2.804, 23.797], [6.843, 3.558, 16.573], [1.813, 8.345, 14.642], [7.99, 2.254, 12.886], [3.003, 1.502, 20.1], [7.722, 8.39, 13.589], [8.648, 2.938, 14.294], [9.899, 7.794, 15.744], [0.725, 8.696, 18.21], [0.146, 4.274, 11.47], [3.236, 4.249, 19.166], [5.846, 9.872, 14.332], [10.182, 1.082, 15.152], [2.009, 9.772, 17.983], [7.853, 5.802, 14.854], [10.49, 5.158, 15.264], [8.243, 3.238, 11.456], [1.57, 5.142, 16.125], [8.696, 9.385, 12.508], [5.965, 9.554, 18.84], [5.373, 5.878, 15.572], [9.674, 0.81, 20.07]]}, "structure_after_r2SCAN": {"cell_angstrom": [10.5, 10.5, 29.0], "elements": "Si Si Si O O O O O Si O O O O O O O O O Si O Si O O O Si O O O O O Si O Si O O Si Si O Si Si Si O O O Si O O O Si O O Si O Si Si O O O O O O O O Si O O O Si Si O Si Si Hf O O Hf Hf O Hf O O O O O O Hf O Hf O Hf Hf O O Hf Hf O O O O Hf O O Hf O O O O Hf Hf Hf O Hf O O O O O Hf O O O O O Hf O Hf Hf O Hf O O O Hf O Hf O O O O O Hf O O O Sr Ge O O O O O O O Sr Sr Ge O O O Ge Ge O Sr O", "tags": "10100011001001011011010010101011010110001111011001101101000110010101100012212221222112122222121212221112112111221111212111212122111122222121112111111111111111111111", "positions_angstrom": [[4.228, 8.236, 12.127], [5.356, 6.507, 5.82], [5.583, 1.514, 9.117], [4.18, 5.397, 5.659], [1.628, 4.806, 5.587], [1.114, 8.47, 7.754], [4.948, 2.19, 10.441], [5.083, 4.019, 12.313], [8.049, 5.33, 6.031], [6.78, 2.412, 8.484], [1.316, 2.423, 12.655], [6.089, 2.103, 5.968], [2.906, 4.525, 7.883], [3.83, 1.667, 12.808], [0.042, 10.028, 5.955], [8.581, 5.907, 12.154], [3.788, 8.581, 13.595], [6.75, 5.894, 5.226], [2.927, 5.585, 9.11], [5.454, 9.282, 11.791], [1.043, 8.726, 6.161], [5.749, 8.041, 9.593], [2.514, 9.02, 5.602], [9.442, 9.755, 8.288], [1.127, 1.491, 9.282], [4.476, 9.098, 7.506], [3.16, 8.534, 10.901], [7.927, 3.803, 6.54], [1.972, -0.044, 12.108], [8.487, 1.21, 6.737], [8.905, 4.734, 11.187], [2.225, 0.308, 9.509], [0.017, 8.71, 8.911], [4.681, 6.657, 12.099], [3.513, 2.834, 5.946], [2.312, 1.168, 13.112], [0.783, 2.802, 11.192], [0.571, 7.324, 5.501], [4.574, 1.642, 6.319], [4.758, 7.742, 8.34], [5.029, 2.418, 12.032], [10.46, 1.577, 10.488], [6.158, 0.088, 9.546], [6.316, 1.724, 12.732], [0.358, 5.767, 5.94], [1.816, 2.883, 9.899], [0.635, 9.059, 10.337], [5.62, 6.753, 7.402], [9.351, 6.058, 8.466], [1.63, 5.87, 10.083], [8.927, 4.962, 9.582], [4.083, 9.208, 5.925], [4.152, 5.091, 10.06], [1.306, 5.642, 11.691], [9.804, 0.37, 7.159], [9.648, 7.405, 9.242], [4.896, 7.964, 5.2], [0.142, 5.61, 7.561], [4.504, 1.344, 7.924], [7.923, 9.311, 10.938], [2.664, 4.9, 12.211], [0.369, 1.413, 7.864], [4.37, 0.25, 5.501], [4.172, 5.189, 11.668], [9.456, 5.36, 5.205], [0.698, 6.603, 12.732], [3.315, 7.041, 8.506], [2.05, 9.695, 10.712], [6.388, 9.282, 10.447], [8.207, 6.273, 7.352], [3.06, 4.377, 6.26], [7.349, 2.369, 6.948], [4.216, 8.814, 17.648], [9.315, 5.586, 23.714], [5.819, 8.393, 23.769], [7.424, 10.506, 19.534], [0.569, 9.544, 23.338], [9.317, 10.836, 23.715], [7.566, 4.294, 23.343], [5.55, 4.534, 19.202], [0.567, 8.074, 21.948], [0.566, 5.55, 21.756], [2.316, 5.587, 23.71], [1.609, 3.798, 16.488], [2.316, 6.388, 15.421], [2.317, 1.711, 22.24], [0.861, 1.233, 17.666], [7.569, 9.543, 23.343], [5.814, 3.144, 23.77], [5.816, 1.707, 22.245], [0.566, 4.294, 23.338], [7.565, 2.823, 21.956], [7.895, 3.688, 19.217], [2.318, 6.961, 22.24], [7.432, 5.627, 19.561], [4.075, 10.8, 21.757], [2.792, 9.827, 19.056], [2.318, 8.397, 23.765], [4.072, 5.551, 21.758], [4.067, 4.294, 23.34], [0.437, 6.173, 17.672], [2.292, 6.816, 20.146], [9.315, 2.44, 18.601], [7.568, 8.073, 21.954], [1.978, 0.765, 14.575], [7.96, 5.992, 17.595], [7.566, 5.547, 21.76], [9.308, 7.686, 17.694], [9.033, 6.993, 13.979], [2.153, 2.859, 18.303], [4.07, 8.075, 21.952], [9.315, 1.708, 22.243], [2.49, 9.421, 16.63], [0.348, 3.625, 19.188], [8.012, 8.879, 18.637], [5.899, 6.859, 20.14], [7.566, 10.798, 21.76], [6.071, 2.853, 18.252], [5.816, 5.584, 23.717], [7.491, 1.335, 17.995], [4.188, 6.884, 17.871], [9.991, 8.734, 13.022], [0.565, 10.8, 21.756], [8.047, 4.594, 15.959], [9.32, 8.396, 23.766], [4.069, 0.737, 19.736], [4.071, 9.544, 23.341], [0.565, 2.823, 21.949], [0.773, 5.575, 19.614], [4.124, 2.08, 18.074], [5.896, 1.62, 20.109], [9.362, 6.485, 19.893], [5.818, 6.958, 22.244], [4.068, 2.825, 21.95], [9.316, 6.959, 22.242], [5.818, 10.834, 23.719], [2.318, 10.837, 23.708], [5.265, 8.702, 16.076], [2.315, 3.147, 23.764], [8.851, 0.806, 12.943], [4.109, 5.915, 19.606], [9.25, 3.202, 16.782], [9.317, 3.146, 23.767], [6.296, 3.807, 16.51], [1.524, 8.589, 14.512], [7.971, 2.325, 12.884], [2.418, 1.848, 20.073], [7.51, 8.685, 13.671], [8.35, 3.175, 14.293], [9.575, 7.913, 15.743], [0.169, 9.012, 18.26], [0.127, 4.313, 11.461], [2.658, 4.62, 19.009], [5.624, 10.086, 14.317], [10.649, 2.277, 15.16], [1.446, 10.055, 17.915], [7.424, 6.068, 14.739], [10.051, 5.33, 15.123], [8.248, 3.269, 11.421], [1.057, 5.457, 16.117], [8.568, 9.567, 12.591], [5.407, 9.863, 18.931], [4.872, 6.375, 15.464], [9.121, 1.108, 20.046]]}, "run_times": ["melt and quench of 2 cells with the learned potential PET-MAD, 64 runs (164 atoms): 3,518 to 6,139 s each on 4 vCPUs (AMD EPYC).", "r²SCAN relaxation, 128 runs (164 atoms): 112 to 991 s each on 16 vCPUs (AMD EPYC, Intel Xeon).", "HSE06 single point, 4 runs (164 atoms): 433 to 729 s each on 16 vCPUs (AMD EPYC, Intel Xeon)."]}